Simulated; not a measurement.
{"formula": "Co2VSi", "space_group": "Fm-3m", "property": "optical response and colour of a metal", "method": {"name": "r²SCAN", "program": "dft", "known_error": "In our tests on 21 metals, its reflectance near 633 nm missed the measured one by 4 percentage points in the median, but by 19 to 28 in copper, TiN and AuAl₂, and in an earlier test by 38 in VN."}, "notes": ["The spectrum is that of independent particles, without local fields or spin–orbit coupling. The free electrons' damping isn't calculated, but taken as 0.1 eV. The transitions between bands are smeared by 0.1 eV, and their lifetimes, which would smooth peaks and dips, are left out.", "A reflectance is a flat surface's at normal incidence, and the colour is that of its mirror reflection in daylight. They and ε are means over polarisations. The film is free-standing and has that mean ε, and the sunlight is AM1.5G. The sphere is far smaller than the wavelength, and a value for a range is a mean over photon energy.", "These are the figures of the magnetic order that is given, and can change much with that order. The plasma energy and colour can be far off if the moments are false.", "The lowest plasmon is taken as the first energy at which ε₁ rises through zero with an ε₂ under 2, or under 5 if that zero is sharp. The strongest peak of energy loss can lie far higher. Over 8 eV ε₁ often grazes zero, so the plasmon can be many eV wide, and another zero could have counted. Its energy hasn't been tested against measurement.", "The remaining notes are on the crystal's structure and ground state.", "r²SCAN can give a metal moments that are too large, or that the real one lacks, and can choose the wrong order."], "values": {"unscreened_plasma_energy_of_free_electrons_eV": 3.52, "lowest_plasmon_eV": 21.31, "interband_onset_eV": null, "reflectance_percent": {"450 nm": 62, "550 nm": 50, "633 nm": 44, "650 nm": 43}, "permittivity_at_633_nm": {"ε1": 21, "ε2": 8.6}, "interband_ε2": {"0.5 eV": 14, "0.75 eV": 13, "1 eV": 12, "1.25 eV": 11, "1.5 eV": 11, "2 eV": 8.5, "3 eV": 44, "5 eV": 9.0}, "colour_CIELAB": {"L*": 76, "a*": -1, "b*": -11, "C*": 11}, "sunlight_absorbed_by_an_opaque_piece_percent": 52, "daylight_through_a_10_nm_film_percent": 21, "absorption_of_a_small_sphere_in_water_um2_per_um3": {"400 to 700 nm": 4.1, "700 to 1350 nm": 4.0}, "mean_interband_ε2_from_800_to_2500_nm": 12}, "structure": {"cell": {"a": 5.63}, "sites": [["Co", "8c", 0.25, 0.25, 0.25], ["V", "4a", 0, 0, 0], ["Si", "4b", 0.5, 0.5, 0.5]], "relaxed_in": "r²SCAN", "starting_structure": "a calculated one from the Materials Project"}, "ground_state": {"method": "r²SCAN", "program": "dft", "energy_above_hull_meV_per_atom": 0, "magnetic_order": "ferromagnetic"}, "notes_on_the_results": {"notes": ["The mean ε₁ first rises through zero at 0.76 eV, but with an ε₂ of 15 that is too damped to count as a plasmon. The lowest zero that is sharp, or has little loss, is the plasmon at 21.31 eV.", "Up to 8 eV, the mean ε₂ of the transitions between bands has a local peak of 43 at 2.9 eV. It is already over 1 at 0.3 eV, the lowest energy that is looked at, so no onset is given. A clear window, in which it stays under 1 just above the plasmon, is looked for only where the plasmon lies under 5 eV.", "Between 0.5 and 5 eV, a small sphere of it in water absorbs with its most prominent peak at 4.12 eV, where its cross-section for each volume is 41 μm² per μm³ and ε is −2.5 + 11i. By 5 eV that cross-section has risen further, to 58. The sphere's plasmon needs ε₁ near −3.5 and a small ε₂."]}, "run_times": {"this_property": ["r²SCAN single point with independent-particle optics (4 atoms, 17×17×17 k-mesh, 31 empty bands, spin-polarised): 4.8 min on 4 vCPUs (Intel Xeon)."]}}